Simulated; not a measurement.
{"property": "formation energy and charge levels of a defect in a 2D semiconductor or insulator", "host": "monolayer GaS (GaSe type)", "formula": "GaS", "defect": "Cd on a site of Ga", "symbol": "Cd_Ga", "series": ["Atoms on a site of Ga, in monolayer GaS, with what is put in changing", "Monolayers with Cd on the site of a cation, with the host changing"], "method": "Plane-wave PAW DFT in our DFT code, on a free-standing monolayer that repeats only in its plane, with no symmetry and no vibrations. r²SCAN+rVV10 made 67 rough relaxations in a cell of 48 sites at one k-point, from different sites, remade bonds, random moves and net spins, and from the lowest neutral shapes among 120 relaxations in the learned potential PET-MAD and in another. r²SCAN+rVV10 relaxed the lowest few at each charge in the main cell of 144 sites at Γ, and HSE06, which has no dispersion here, relaxed the lowest few of those, and each charge's shape at the next. r²SCAN+rVV10 also tried HSE06's lowest. rev-vdW-DF2 relaxed only r²SCAN+rVV10's lowest, or failing that HSE06's. Each of these three functionals has its own lattice, which is held. Forces were brought under 0.025 eV/Å. The charges from −2 to +2 were tried. The screened hybrid is a single point on HSE06's structure. It is r²SCAN with a share of exact exchange that follows the sheet's calculated screening, from 15% at short range to 100% at long range. Spin–orbit coupling is only in the values that name it, which are single points with any moment along the normal. Each listed charge's lowest state in the main cell was tested by our DFT code's search for lower electronic states. A charged cell is corrected to a lone defect by our own form of the dielectric-slab correction (after Komsa and others, Phys. Rev. X 4, 031044), with r²SCAN+rVV10's static polarisabilities and the far atoms' potentials.", "lab_check_and_known_error": "This kind missed its lab check for levels, sites and ionisation energies, and passed it for the type of doping. The levels were measured by tunnelling in Mo and W dichalcogenides on substrates, while these sheets are free, and are themselves uncertain by 0.1 to 0.35 eV. With spin–orbit shifts added, HSE06's one-electron levels missed 21 measured depths by 0.30 eV on average (14% of the gap, against a mark of 10%), mostly by being shallower, and ordered 87% of clearly different pairs rightly. Its charge transition levels missed 12 by 0.29 eV (15%), the screened hybrid's by 0.27 (14%), and both ordered only 55% rightly. HSE06 had the measured type of doping in 24 of 26 cases, and the site, shape or spin in 10 of 14, some of them measured on thicker crystals, and two hosts' ionisation energies missed by 3% on average. Before doubtful measurements were set aside those were 25 of 29, 10 of 15 and, for three hosts, 6%. No formation energy was checked against a measurement. In r²SCAN+rVV10, and mostly in Mo and W dichalcogenides, a cell about twice as large moved formation energies and levels by 0.02 eV on average (under 1% of the mean energy or gap), though a shallow carrier's can move by 0.2. In that functional VASP repeated 49 formation energies to 0.02 eV on average (0.7% of their mean size), and 99 levels to under 0.01 eV (0.3% of the gap). In 59 cases from across this kind, a search with three times the starts found an HSE06 state that was over 0.1 eV lower (4% of a typical gap) at 10 of 195 charges, by up to 0.85 eV, though at none in a Mo or W dichalcogenide.", "definitions": "A defect counts as named while its guests stay near their sites and no other atom leaves its own by most of a bond. Other defects of the same atoms, such as swaps, weren't searched in full. Charge transition levels are thermodynamic, between the lowest shapes and spins found at each charge, and include the weakly screened energy of charging a sheet in vacuum. Of the band gaps, only the screened hybrid's and G₀W₀'s have that energy too, so a level just beyond another method's edge (a negative depth) can be inside a free sheet's gap. The screened hybrid's depths can be a few tenths of an eV too large, as its gap is mostly wider than G₀W₀'s and lacks spin–orbit coupling. A substrate or a dielectric would narrow the gap, and make donors and acceptors shallower. A carrier spreads over the cell if its mean weight on the outer half of the atoms is over 60% of that on all. A charge that is only such a carrier isn't counted, and a method that doesn't hold a charge has no value for its levels. A defect that is positive at mid-gap acts as a donor, and one that is negative as an acceptor, while a neutral one may still be a deep trap. There two charges are given where a level lies within 0.1 eV, and a neutral defect's spread carrier counts as given up. The screening length is 2π times the in-plane polarisability. One-electron levels are Kohn–Sham eigenvalues above that method's valence band, aligned by the far atoms with no charge correction. They're among the ten bands on either side of the last filled one, less those that spread over the cell. Without spin or spin–orbit coupling each holds two electrons. HSE06's solid reservoirs have r²SCAN+rVV10's cells, which are scaled to its own minimum unless they hold layers, chains or molecules. In a limit that is rich in one of the host's elements, the monolayer sets the other's, and no further compound is considered. A method in which the monolayer is unstable against its elements has no such limits. Heights count from the bent sheet, and nearest atoms are in Å from the defect's middle, with z along the normal. Moments are Hirshfeld's. A small v is a vacancy.", "notes": ["At the charge +2, r²SCAN+rVV10 didn't hold a further hole at the defect.", "At the charge -2, r²SCAN+rVV10 didn't hold a further electron at the defect."], "host_values": {"lattice_constants_Å": {"HSE06": [3.598], "r²SCAN+rVV10": [3.577], "rev-vdW-DF2": [3.61]}, "bonds_in_HSE06_Å": {"Ga–S": [2.33], "Ga–Ga": [2.46]}, "band_gap_eV": {"HSE06": 3.24, "screened hybrid": 4.29, "r²SCAN+rVV10": 2.81, "rev-vdW-DF2": 2.43, "r²SCAN+rVV10 with spin–orbit coupling": 2.8, "G₀W₀ from r²SCAN, on HSE06's structure": 4.25}, "valence_band_from_the_vacuum_eV": {"HSE06": -6.78, "screened hybrid": -7.34, "r²SCAN+rVV10": -6.49, "rev-vdW-DF2": -6.45, "r²SCAN+rVV10 with spin–orbit coupling": -6.49}, "static_screening_length_in_r²SCAN+rVV10_Å": 32.8, "carriers_trapped_by_the_perfect_sheet": {"about": "In the same cells and methods, the sheet with no defect was searched for a pair of holes or of electrons that traps itself, from joined atoms and broken bonds, and in HSE06 for a single carrier, from a few distortions. A positive depth means that they are lower trapped than in the band, and a negative one that the state is metastable. No barrier to trapping was calculated, and none of this was checked against a measurement.", "states": [{"carriers": "two electrons", "structure_in_HSE06": "Of the host's atoms, these have drawn together: Ga–Ga from 4.36 to 2.71 Å. Of the host's atoms, these have drawn apart: Ga–S from 2.33 to 3.26 Å and Ga–S from 2.33 to 3.27 Å.", "transition": "(0/-2)", "below_the_conduction_band_eV": {"HSE06": -0.64, "screened hybrid": -0.13, "r²SCAN+rVV10": -0.77}}, {"carriers": "a hole", "structure_in_HSE06": "No bond is made or broken. The largest moment is 0.12 μB, on Ga.", "transition": "(+1/0)", "above_the_valence_band_eV": {"HSE06": -0.27, "screened hybrid": 0.25}}, {"carriers": "two holes", "structure_in_HSE06": "Of the host's atoms, these have drawn apart: Ga–Ga from 2.46 to 4.32 Å.", "transition": "(+2/0)", "above_the_valence_band_eV": {"HSE06": -0.43, "screened hybrid": 0.01, "r²SCAN+rVV10": -0.83}}]}, "formation_energy_eV_per_formula_unit": {"HSE06": -1.55, "r²SCAN+rVV10": -1.46, "rev-vdW-DF2": -1.28}}, "formation_energy_when_neutral_eV": {"from hcp Cd and solid Ga (Cmce)": {"HSE06": 1.51, "r²SCAN+rVV10": 1.48, "rev-vdW-DF2": 1.39}, "on the two limits": "They are lower bounds, since a guest's own compounds with the host's elements may form first, which can raise them by several eV.", "Ga-rich, with Cd from hcp Cd": {"HSE06": 1.51, "r²SCAN+rVV10": 1.48, "rev-vdW-DF2": 1.39}, "S-rich, with Cd from hcp Cd": {"HSE06": -0.04, "r²SCAN+rVV10": 0.01, "rev-vdW-DF2": 0.11}}, "charge_with_the_Fermi_level_at_mid_gap": {"HSE06": "-1", "screened hybrid": "-1", "r²SCAN+rVV10": "-1", "rev-vdW-DF2": "-1"}, "charges_stable_within_the_gap": {"HSE06": [1, 0, -1], "screened hybrid": [1, 0, -1]}, "charge_transition_levels": [{"transition": "(+1/0)", "from_the_vacuum_eV": {"HSE06": -6.02, "screened hybrid": -6.23, "r²SCAN+rVV10": -6.34, "rev-vdW-DF2": -6.32, "r²SCAN+rVV10 with spin–orbit coupling": -6.34}, "above_the_valence_band_eV": {"HSE06": 0.76, "screened hybrid": 1.11, "r²SCAN+rVV10": 0.15, "rev-vdW-DF2": 0.12, "r²SCAN+rVV10 with spin–orbit coupling": 0.15}, "below_the_conduction_band_eV": {"HSE06": 2.48, "screened hybrid": 3.19, "r²SCAN+rVV10": 2.65, "rev-vdW-DF2": 2.3, "r²SCAN+rVV10 with spin–orbit coupling": 2.65}}, {"transition": "(0/-1)", "from_the_vacuum_eV": {"HSE06": -5.55, "screened hybrid": -5.57, "r²SCAN+rVV10": -5.54, "rev-vdW-DF2": -5.63, "r²SCAN+rVV10 with spin–orbit coupling": -5.54}, "above_the_valence_band_eV": {"HSE06": 1.22, "screened hybrid": 1.76, "r²SCAN+rVV10": 0.95, "rev-vdW-DF2": 0.82, "r²SCAN+rVV10 with spin–orbit coupling": 0.95}, "below_the_conduction_band_eV": {"HSE06": 2.01, "screened hybrid": 2.53, "r²SCAN+rVV10": 1.86, "rev-vdW-DF2": 1.61, "r²SCAN+rVV10 with spin–orbit coupling": 1.86}}], "agreement_of_the_methods": "HSE06, r²SCAN+rVV10 and rev-vdW-DF2 agree on the sign of the formation energy from the elements, and span 0.12 eV, or 8% of the largest. HSE06, screened hybrid, r²SCAN+rVV10 and rev-vdW-DF2 agree on its charge at mid-gap. From the vacuum, the 4 functionals' (+1/0) levels span 0.32 eV, or 10% of HSE06's gap. From the vacuum, the 4 functionals' (0/-1) levels span 0.09 eV, or 3% of HSE06's gap.", "states": [{"charge": 1, "method": "HSE06", "net_spin_μB": 0, "structure": "One Cd lies 1.18 Å outwards from a site of Ga, with 3 S at 2.41 Å. From it, that site's other neighbours are 1 Ga at 4.49 Å.", "Bader_charges_e": ["Cd +0.89"], "one_electron_levels_in_the_gap_eV": {"HSE06": ["2.76: empty, 56% on Ga, 36% on S, 8% on Cd", "2.95: empty, 52% on Ga, 46% on S"], "r²SCAN+rVV10 with spin–orbit coupling": ["2.00 (×2): empty", "2.52 (×2): empty"]}, "charge_correction_eV": 0.83, "nearest_atoms": ["Cd 0.00 0.00 2.42", "S 2.09 -1.21 2.50", "S 0.00 2.41 2.50", "S -2.09 -1.20 2.50", "Ga 0.00 0.00 -2.07"]}, {"charge": 0, "method": "HSE06", "net_spin_μB": 1, "structure": "One Cd lies 0.18 Å outwards from a site of Ga, with 3 S at 2.48 Å and 1 Ga at 2.83 Å.", "largest_moments_μB": ["Ga 0.28", "Cd 0.19", "S 0.10", "S 0.10", "S 0.10", "S 0.06", "S 0.06"], "Bader_charges_e": ["Cd +0.70"], "one_electron_levels_in_the_gap_eV": {"HSE06": ["0.19: up, filled, 59% on S, 30% on Ga, 11% on Cd", "1.39: down, empty, 47% on S, 34% on Ga, 19% on Cd"], "r²SCAN+rVV10 with spin–orbit coupling": ["0.13: filled", "0.77: empty"]}, "nearest_atoms": ["Cd 0.00 0.00 1.46", "S 0.00 2.29 2.42", "S 1.98 -1.15 2.42", "S -1.99 -1.15 2.42", "Ga 0.00 0.00 -1.37"]}, {"charge": -1, "method": "HSE06", "net_spin_μB": 0, "structure": "One Cd lies 0.05 Å outwards from a site of Ga, with 3 S at 2.55 Å and 1 Ga at 2.56 Å.", "Bader_charges_e": ["Cd +0.58"], "one_electron_levels_in_the_gap_eV": {"HSE06": ["0.09 (×2): filled, 64% on S, 36% on Ga", "0.45: filled, 55% on S, 30% on Ga, 15% on Cd"], "r²SCAN+rVV10 with spin–orbit coupling": ["0.09 (×4): filled", "0.43 (×2): filled"]}, "charge_correction_eV": 0.79, "nearest_atoms": ["Cd 0.00 0.00 1.34", "Ga 0.00 0.00 -1.22", "S 0.00 2.27 2.51", "S 1.96 -1.13 2.51", "S -1.96 -1.13 2.51", "Ga -1.74 3.12 1.30", "Ga -3.57 -0.05 1.30", "Ga 1.83 -3.07 1.30", "Ga 3.57 -0.05 1.30", "Ga 1.74 3.12 1.30", "Ga -1.83 -3.07 1.30"]}], "run_times": ["r²SCAN+rVV10 single point in our DFT code (48 atoms): 14 s on 4 vCPUs (AMD EPYC).", "r²SCAN+rVV10 rough relaxations of the search, up to eight in turn, in our DFT code, 17 runs (48 atoms): 27 to 1,187 s each on 4 vCPUs (AMD EPYC, Intel Xeon).", "relaxations with a learned potential, and not DFT (48 atoms): 9 s on one shared H100.", "relaxations with the learned potential PET-MAD, and not DFT (48 atoms): 56 s on 16 vCPUs (Intel Xeon).", "r²SCAN+rVV10 single point in our DFT code, 5 runs (144 atoms): 38 to 265 s each on 16 vCPUs (AMD EPYC, Intel Xeon).", "r²SCAN+rVV10 relaxation in our DFT code, 7 runs (144 atoms): 129 to 430 s each on 16 vCPUs (AMD EPYC, Intel Xeon).", "HSE06 single point in our DFT code (144 atoms): 14 s on one H200.", "HSE06 relaxation in our DFT code, 7 runs (144 atoms): 13 to 25 s each on one H100.", "HSE06 search for a lower electronic state in our DFT code, 3 runs (144 atoms): 31 to 45 s each on one H100.", "r²SCAN+rVV10 search for a lower electronic state in our DFT code, 3 runs (144 atoms): 190 to 203 s each on 16 vCPUs (AMD EPYC, Intel Xeon).", "screened hybrid single point in our DFT code (144 atoms): 35 s on one H200.", "screened hybrid single point with a search for a lower electronic state in our DFT code, 3 runs (144 atoms): 47 to 103 s each on one H100.", "rev-vdW-DF2 single point in our DFT code (144 atoms): 43 s on 16 vCPUs (AMD EPYC).", "rev-vdW-DF2 relaxation with a search for a lower electronic state in our DFT code, 3 runs (144 atoms): 154 to 651 s each on 16 vCPUs (Intel Xeon).", "r²SCAN+rVV10 spin–orbit single point in our DFT code (144 atoms): 12 s on one H200.", "r²SCAN+rVV10 spin–orbit single point with a search for a lower electronic state in our DFT code, 3 runs (144 atoms): 14 to 32 s each on one H100."]}